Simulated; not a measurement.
{"formula": "Y2CrFe", "space_group": "R3m", "property": "magnetic ground state among collinear orders", "method": {"name": "r²SCAN", "program": "dft", "known_error": "On metals of V to Ni other than oxides and halides in our tests, it told rightly whether a magnet has a net moment or is an antiferromagnet in 82 of 96, made strong magnets' net moments 14% too large on average, and gave moments to 13 of 22 that have no magnetic order. Its competing phases and elements may have used any of our builds. Put on one zero, their energies agreed within 0.13 meV per atom in nine of ten, but about one magnetic run in fifty ended in another state."}, "notes": ["The moments are spins alone, and a site's is that within a sphere whose radius is about 0.4 of its atom's shortest bond.", "A label such as Y1 counts that element's sites, in the structure's order.", "r²SCAN puts the magnetic metals Cr, Fe and Co too low in energy beside many of their compounds, so one that has been made can seem unstable, most of all where that element is among its competing phases.", "Plain r²SCAN's moments in the antiferromagnetic metals that we tested were about right where the measured ones are large, but 1 to 2 μB too high where those are about 2 μB or less. Plain r²SCAN also gives moments, small or large, to many metals that have no magnetic order."], "caution": "Some of these results are doubtful; see the notes after them.", "structure": {"cell": {"a": 3.938, "c": 21.709}, "sites": [["Y", "3a", 0, 0, 0], ["Y", "3a", 0, 0, 0.1954], ["Cr", "3a", 0, 0, 0.4269], ["Fe", "3a", 0, 0, 0.7733]], "relaxed_in": "r²SCAN", "starting_structure": "a calculated one from the Alexandria database"}, "values": {"magnetic_order": "antiferromagnetic", "kind_of_order_is_decided_in_this_method": false, "net_moment_μB_per_formula_unit": 0.0, "site_moments_μB": {"Y1": [0.1, -0.1], "Y2": [0.12, -0.12], "Cr": [2.6, -2.6], "Fe": [2.27, -2.27]}, "list_of_orders": [{"order": "Cr opposed to Fe (spins opposed in all of the Cr–Fe pairs at 2.27 Å and all at 7.45 Å)", "energy_meV_per_magnetic_atom": 0}, {"order": "the ground state's order (spins opposed in all of the Cr–Fe pairs at 2.27 Å and none at 7.45 Å)", "energy_meV_per_magnetic_atom": 0.9}, {"order": "spins opposed in 2/3 of the Cr–Fe pairs at 2.27 Å and 1/3 at 7.45 Å", "energy_meV_per_magnetic_atom": 143}, {"order": "spins opposed in 2/3 of the Cr–Fe pairs at 2.27 Å and 2/3 at 7.45 Å", "energy_meV_per_magnetic_atom": 153}]}, "ground_state": {"method": "r²SCAN", "program": "dft", "energy_above_hull_meV_per_atom": 227}, "notes_on_the_results": {"notes": ["By their coarse meshes of k-points, the list's energies can be several meV off.", "The magnetic order is undecided, since the lowest states are too close to rank with confidence. One of them has a net moment of 1.0 μB per formula unit, and the values are for another. Spins are opposed in all of the Cr–Fe pairs at 2.29 Å.", "This is the lowest state found from 16 collinear starts. The list's distances and energies, per Cr or Fe atom, are from rougher runs with fewer k-points, on the structure relaxed from parallel spins. With the two compared states relaxed and with the full k-points, this state lies 1.3 meV per Cr or Fe atom below the state that parallel spins led to. The order that is lowest in the list ends 1.3 meV per Cr or Fe atom above this one. Some spins of a parallel start turned over by themselves, so there is no relaxed parallel state to compare with. The list leaves out the state without moments, which lies at +315."]}}